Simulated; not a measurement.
{"formula": "Na5Al3F14", "space_group": "P4/mnc", "property": "relaxed structure and ground state", "method": {"name": "OFR2", "program": "VASP 6.6.1", "in_general": "The crystal is relaxed with density functional theory in VASP, a plane-wave PAW code, using OFR2, a meta-GGA functional that takes the density's Laplacian in place of the orbitals' kinetic energy, with spin. DFT starts from a learned potential's guess (PET-MAD or PET-OMat) where that lies near the starting structure, and from the starting structure too where the guess goes far. A few collinear magnetic orders are tried wherever a moment survives, and the relaxation keeps the starting symmetry unless such an order lowers it. All this is at 0 K, for perfectly ordered crystals, without zero-point energy, spin–orbit coupling, a Hubbard U or long-range dispersion forces. VASP gives the energies, forces and stresses, and our own optimiser moves the atoms and the cell, with the stress corrected for the finite cutoff. In our tests 14 of 17 magnets with up to four atoms gave a result, for 4 to 38 core-hours each, and most larger ones hadn't after three hours on 16 CPUs. Its stress missed its energy's slope by enough to move the volumes of elemental H, Mn and Fe by 4 to 5%, and its forces on Zr were noisy by up to 0.08 eV/Å. Two elements that it doesn't take here converged in it to energies that seem too low by over 0.1 eV per atom, and a compound could do the same.", "caveats": ["In our tests this functional took one or more elements, which it isn't run on, to energies that seem too low by over 0.1 eV per atom. A compound could do the same."]}, "structure": {"cell": {"a": 6.945, "c": 10.358}, "sites": [["Na", "2a", 0, 0, 0], ["Na", "8g", 0.2188, 0.7188, 0.25], ["Al", "2b", 0, 0, 0.5], ["Al", "4c", 0, 0.5, 0], ["F", "4e", 0, 0, 0.3264], ["F", "8h", 0.2523, 0.5769, 0], ["F", "16i", 0.0424, 0.3192, 0.1211]], "relaxed_in": "OFR2", "starting_structure": "a measured one from the Crystallography Open Database", "before_relaxation": {"space_group": "P4/mnc", "cell": {"a": 7.014, "c": 10.402}, "sites": [["Na", "2a", 0, 0, 0], ["Na", "8g", 0.2232, 0.7232, 0.25], ["Al", "2b", 0, 0, 0.5], ["Al", "4c", 0, 0.5, 0], ["F", "4e", 0, 0, 0.3289], ["F", "8h", 0.2523, 0.5642, 0], ["F", "16i", 0.0364, 0.3206, 0.1198]]}}, "values": {"volume_Å3_per_atom": 11.36, "density_g_per_cm3": 3.07, "formation_energy_eV_per_atom": -3.205, "band_gap_eV": 6.92, "least_direct_gap_eV": 6.94, "magnetic_order": "none"}, "measured": ["Measured at an unlisted temperature: a = 7.014 Å and c = 10.402 Å (Jacoboni et al., Journal of Solid State Chemistry, 1981; COD 9012139). The relaxed volume is 2.4% smaller. In the measured cell, the relaxed fractional coordinates put every atom within 0.09 Å of its measured place."], "notes_on_the_results": {"notes": ["Relaxed Na₅Al₃F₁₄: space group P4/mnc, 44 atoms in the primitive cell, 11.36 Å³ per atom, 3.07 g/cm³", "Neighbours: Na1 has 8 F at 2.56 Å [distorted NaF₈ cube]. Na2 has 8 F (4 at 2.24 to 2.27 and 4 at 2.60 to 2.78 Å) [2 more F at 3.31 Å]. Al1 and Al2 have 6 F at 1.80 to 1.83 Å [AlF₆ octahedron]. F1 has 1 Al at 1.80 Å and 4 Na at 2.60 Å. F2 has 2 Al at 1.80 and 1.83 Å (146° apart) and 2 Na at 2.78 Å. F3 has 1 Al at 1.80 Å and 3 Na (1 at 2.24, 1 at 2.27 and 1 at 2.56 Å). The shortest Na–Al distance is 3.37 Å, Al–Al 3.47 Å and Na–Na 3.50 Å.", "Formation energy: −3.205 eV per atom, from bcc Na (space group Im-3m), fcc Al (space group Fm-3m) and F₂ molecules.", "Magnetism: no moments survive from a start with parallel spins.", "Band gap (OFR2): 6.92 eV, indirect, from M to Γ. The least direct gap is 6.94 eV, at Γ."]}, "run_times": {"this_calculation": ["The learned potential PET-MAD, first guess at the structure, which DFT may not use (44 atoms): 10 s on 4 vCPUs (Intel Xeon).", "VASP, OFR2 single point, 2 runs (44 atoms): 4.5 min (36 k-points) and 7.5 min (18 k-points, spin-polarised, light settings) on 16 vCPUs (AMD EPYC).", "The learned potential PET-OMat, finite-difference Hessian to precondition DFT's relaxation (44 atoms): 11 s on 4 vCPUs (Intel Xeon).", "VASP, OFR2 relaxation (44 atoms, 18 k-points, 3 steps): 11 min on 16 vCPUs (AMD EPYC).", "VASP, OFR2 single point with band energies (44 atoms, 36 k-points, bands at 50 k-points): 15 min on 16 vCPUs (AMD EPYC).", "Together these used 10 vCPU-hours."]}}